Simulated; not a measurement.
{"formula": "Rb2KPbF8", "space_group": "P2/m", "property": "electric field gradients and quadrupole couplings", "method": {"name": "r²SCAN", "program": "dft", "known_error": "In our tests on 74 crystals, none a known magnet or with a U, 83 quadrupole couplings lay typically 10% from the measured ones, but small ones can be far off, and in four salts with nearly degenerate d orbitals Fe's Mössbauer splittings were mostly 1.6 to 3 times too large."}, "notes": ["The gradients are for atoms at rest. Vzz is the tensor's principal value of largest size. A coupling is the size of eQVzz/h, for the isotope's tabulated quadrupole moment Q (Stone, IAEA, INDC(NDS)-0833, 2021). A site's number counts its element's sites in the structure's order.", "Spin–orbit coupling is left out, which can move the gradients at and beside Pb. In our tests it moved some heavy elements' by next to nothing, and Bi's in Bi₂Se₃ by over half.", "We haven't compared a gradient at Pb with measurement, so the known error doesn't cover it.", "The gradients are those of the magnetic state, whose order, uneven filling of the orbitals or slight distortion can give a site a gradient or an asymmetry that the structure's symmetry forbids. Where it makes a site's atoms differ, the largest is given. An NQR line leaves out the hyperfine field of that order, which would split it.", "The remaining notes are on the crystal's structure and ground state.", "Where the moments lie on non-metals, the gap in r²SCAN can be far narrower than a hybrid functional's.", "r²SCAN can choose the wrong magnetic order, or give one to a crystal that really has none."], "caution": "Some of these results are doubtful; see the notes after them.", "structure": {"cell": {"a": 4.975, "b": 8.099, "c": 5.867, "beta": 95.9}, "sites": [["Rb", "2i", 0, 0.2569, 0], ["K", "1g", 0.5, 0, 0.5], ["Pb", "1h", 0.5, 0.5, 0.5], ["F", "2m", 0.0109, 0, 0.6686], ["F", "2n", 0.125, 0.5, 0.311], ["F", "4o", 0.4213, 0.3066, 0.7207]], "relaxed_in": "r²SCAN", "starting_structure": "a calculated one from the Alexandria database"}, "values": {"sites": {"Rb": {"Vzz_1e21_V_per_m2": -5.58, "asymmetry": 0.05, "isotope": "87Rb", "quadrupole_coupling_size_MHz": 18.0, "highest_NQR_line_MHz": 9.0}, "K": {"Vzz_1e21_V_per_m2": 3.08, "asymmetry": 0.96, "Vzz_axis": "at 65° to its shortest bond (to F)", "isotope": "39K", "quadrupole_coupling_size_MHz": 4.49, "highest_NQR_line_MHz": 2.56}, "Pb": {"Vzz_1e21_V_per_m2": 18.2, "asymmetry": 0.23}, "F1": {"Vzz_1e21_V_per_m2": 26.2, "asymmetry": 0.07}, "F2": {"Vzz_1e21_V_per_m2": 14.2, "asymmetry": 0.05}, "F3": {"Vzz_1e21_V_per_m2": 13.1, "asymmetry": 0.07}}}, "ground_state": {"method": "r²SCAN", "program": "dft", "energy_above_hull_meV_per_atom": 50, "magnetic_order": "ferromagnetic", "kind_of_order_is_decided_in_this_method": false}, "notes_on_the_results": {"notes": ["Where the asymmetry is near 1, Vzz's sign and axis say little.", "The remaining notes are on the crystal's structure and ground state.", "The magnetic order is undecided, since the lowest states are too close to rank with confidence."]}, "run_times": {"this_property": ["r²SCAN single point with electric field gradients (12 atoms, 192 k-points, spin-polarised): 29 s on 16 vCPUs (Intel Xeon)."]}}